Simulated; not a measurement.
{"property": "core-level binding energies and their shifts (XPS)", "surface": "bare In₀.₅Ga₀.₅As(110)", "species": "HBr (hydrogen bromide), after a reaction on the surface. It is split into Br (bonded to the surface's In) and H (bonded to the surface's As). Within the adsorbate 1 Br–H bond opened.", "structure_from": "r²SCAN+rVV10 in our DFT code relaxed it, after a search with a learned potential. That search was for the whole adsorbate and met this product on the way, so other products may lie lower, and the barrier to it wasn't calculated. In that functional it lies at -1.37 eV from the clean slab and the free adsorbate.", "series": ["Core levels of the products of the adsorption of the hydrides of Ge, As, Se and Br on bare In₀.₅Ga₀.₅As(110), changing the element", "Core levels of the products of the adsorption of the hydrogen halides on bare In₀.₅Ga₀.₅As(110), changing the halogen", "Core levels of the products of the adsorption of HBr on the bare (110) faces of zinc-blende semiconductors, changing the compound"], "slab": "The slab was cut from the bulk crystal, with 5 atomic layers and a bare, relaxed back. The lowest 2 are held. Here its cell has 30 As, 15 In, 15 Ga, Br and H in all, on 1.46 nm², which makes 0.69 of the added species per nm². The alloy is modelled as ordered, with alternate cube planes of In and Ga, so that the two alternate along the face's chains.", "definition": "A binding energy is the energy that takes one electron out of that atom's core shell, with the other electrons relaxed and the nuclei held, as in the main line of an X-ray photoelectron spectrum (XPS). It counts from the clean face's vacuum level, with the substrate's own lines held where they are on the clean face, as spectra are aligned in practice. A measured spectrum counts from the sample's Fermi level, and so lies several eV lower, so it's the distances between the lines here, the substrate's included, that compare with one. A shift is this line less the other, so that a positive one is a higher binding energy. Its initial-state part is the change in the depth of the shell's Kohn–Sham level without a hole, and its final-state part is the rest, which is negative where the hole is better screened. Satellites, multiplets and vibrations are left out.", "method": "Plane-wave PAW DFT in VASP 6.6.1, in r²SCAN, HSE06 and PBEsol, all on that one structure, with a cutoff of 450 eV, real-space projectors, Gaussian smearing of 0.05 eV, a shifted 2×2 mesh, and the Coulomb kernel cut off across the vacuum. The PAW files are As_GW, In_d, Ga_d, Br_GW and H. Each energy is the difference of two self-consistent total energies, with and without the hole (ΔSCF). The hole is spherical and has no spin, and the rest of the core is frozen. The runs have no spin. The electron leaves the slab. Our own classical correction turns the thin slab, with a hole in every cell, into a thick solid with one hole. It treats the hole as a charge in a layered dielectric (after Komsa and Pasquarello, Phys. Rev. Lett. 110, 095505, 2013), whose permittivity is the slab's own answer to a field in r²SCAN. With a hole the bands' fillings are held, with few or no empty bands, so VASP's warnings of too few bands and of their order are expected. The energy is minimised until a step gains under 3 meV, or for at most 16 steps (twice, if those still gain over 30), in PBEsol from the ground state's orbitals, and then in each other functional from the last one's. That aims at the state which grows out of the ground state, though where the hole pulls an empty level down, electrons can drift into it. HSE06 took one point of that mesh, plus r²SCAN's change from there to the whole mesh. Charges are Bader's, from critic2, and count the hole's own. They're only a rough guide to a shift, since a hole makes its atom's basin swell, and the border between two atoms of one element moves easily. So a species' gain of Bader electrons overstates what the hole draws from the slab, most of all where its atom is bonded to the surface. A bond here is a distance within about 0.4 Å of the sum of two covalent radii.", "scale": "The calculation gives only differences, so each functional is made to match one measured line of each element, which no shift depends on: Br 3d5/2 at 77.36 eV in HBr gas (as given by Beach, 1985); In 3d5/2 at 443.9 eV from the Fermi level in indium (as given by the X-Ray Data Booklet), with HSE06 made to match r²SCAN on InMe3 gas instead; As 3d5/2 at 41.7 eV from the Fermi level in arsenic (as given by the X-Ray Data Booklet), with HSE06 made to match r²SCAN on AsH3 gas instead; Ga 2p3/2 at 1116.4 eV from the Fermi level in gallium (as given by the X-Ray Data Booklet), with HSE06 made to match r²SCAN on GaMe3 gas instead. ", "known_errors": "Our lab check was on bare and ended faces of Si, Ge, diamond and SiC, small organic molecules on Si and Ge, and bare III–V faces. r²SCAN missed 31 measured shifts between two lines of one element in one sample by 0.12 eV on average, or 25% of their mean size (HSE06 by 0.12 eV and PBEsol by 0.14 eV), and by 0.6 at most, and had the right sign in 24 of the 25 of 0.2 eV or more. It missed 6 distances between lines of unlike elements by 0.17 eV on average, or 0.06% (HSE06 by 0.16 eV and PBEsol by 0.24 eV), and by 0.3 at most. In a change of those from one species or surface to another it missed by 0.23 eV, or 25% of the changes' mean size. That met our own marks. It had no case like this one, with such a species on this sort of substrate, so these values' errors may be larger. The scale of In, As and Ga is set in a metallic crystal, and carries over to other materials less well. On such scales r²SCAN's binding energies of gases were off from measurements by -0.1 to +0.1 eV for Sn, -1.2 to -0.3 eV for Ti, -1.1 to -0.3 eV for Cr, +0.3 to +0.4 eV for Fe and +0.2 to +0.9 eV for Co (at most 0.3%), and no other element was tested. A distance between such a line and another element's has that error too, and shifts between like compounds should be surer. On the molecules by which we chose the PAW files, r²SCAN's shifts differed on average from those of all-electron PySCF, whose whole core relaxes, by 0.08 eV for Br (3%; 4 molecules; 0.01 eV in the final-state part alone), 0.04 eV for In (2%; 3 molecules; 0.08 eV in the final-state part alone), 0.07 eV for As (3%; 3 molecules; 0.03 eV in the final-state part alone) and 0.04 eV for Ga (2%; 4 molecules; 0.29 eV in the final-state part alone). In tests on a few insulators and semiconductors, a line moved by 0.03 eV on average and 0.16 at most with the holes twice as far apart, at the same coverage (21 holes, in PBEsol); by 0.03 eV on average and 0.10 at most with a thicker slab (9 holes, in PBEsol); by 0.01 eV on average and 0.08 at most with a finer k-mesh (15 holes, in PBEsol); by 0.03 eV on average and 0.13 at most with a cutoff of 600 eV and exact projectors (9 holes, in r²SCAN). Between our thin slabs of one compound, the distance of the substrate's own lines from each other varies by up to about 0.4 eV (0.7 in SrTiO₃). No shift of a surface species from a free molecule was checked against measurements, and such a one also has the error of the face's vacuum level. The lines are for this coverage, and include the field of the species in the other cells. In three PBEsol tests outside metals, a quarter of the coverage moved a line by 0.14 to 0.37 eV, or 14 to 27% of the species' change to the vacuum level. A line also depends on its structure: bonds 0.02 Å shorter moved one molecule's Hf 4f by 0.22 eV.", "substrate": {"about": "Its own lines are of a hole on one atom near the clean slab's middle, which is only 4 Å under its outermost atoms, moved by their initial-state shifts to the mean of that element's atoms there.", "binding_energy_eV": {"In 3d5/2": {"r²SCAN": 449.01, "HSE06": 448.97, "PBEsol": 448.91}, "Ga 2p3/2": {"r²SCAN": 1121.79, "HSE06": 1121.81, "PBEsol": 1121.62}, "As 3d5/2": {"r²SCAN": 45.48, "HSE06": 45.52, "PBEsol": 45.56}}, "electronic_permittivity_in_the_slab's_middle_in_r²SCAN": 12.5, "change_of_the_vacuum_level_from_the_clean_face's_in_r²SCAN_eV": 0.34}, "lines": [{"line": "Br 3d5/2", "atom": "Br1", "which_is": "Br, bonded to In of the surface", "atoms_like_it_with_itself": 1, "bond_lengths_ang": {"surface In": [2.56]}, "height_over_the_clean_face's_outermost_heavy_atom_ang": 1.5, "binding_energy_eV": {"r²SCAN": 72.86, "HSE06": 72.83, "PBEsol": 72.9}, "shifts": [{"from": "free HBr's Br bonded to H", "eV": {"r²SCAN": -4.5, "HSE06": -4.53, "PBEsol": -4.46}, "initial-state_part_in_r²SCAN_eV": -1.51, "final-state_part_in_r²SCAN_eV": -2.99}], "in_r²SCAN": {"bader_charge_without_and_with_the_hole_e": [-0.61, 0.07], "species'_gain_of_bader_electrons_with_the_hole": 0.32, "correction_for_the_hole's_images_already_included_eV": 2.22}}, {"line": "In 3d5/2", "atom": "In2", "which_is": "surface In bonded to 3 As, and to Br of the species", "atoms_like_it_with_itself": 1, "bond_lengths_ang": {"As": [2.63, 2.64, 2.66], "species Br": [2.56]}, "height_over_the_clean_face's_outermost_heavy_atom_ang": -0.3, "binding_energy_eV": {"r²SCAN": 448.83, "HSE06": 448.81, "PBEsol": 448.75}, "shifts": [{"from": "the substrate's own line", "eV": {"r²SCAN": -0.18, "HSE06": -0.17, "PBEsol": -0.16}, "initial-state_part_in_r²SCAN_eV": -0.4, "final-state_part_in_r²SCAN_eV": 0.22}], "in_r²SCAN": {"bader_charge_without_and_with_the_hole_e": [0.92, 1.03], "correction_for_the_hole's_images_already_included_eV": 1.98}}, {"line": "As 3d5/2", "atom": "As3", "which_is": "surface As bonded to H, 2 Ga and In", "atoms_like_it_with_itself": 1, "bond_lengths_ang": {"H": [1.51], "Ga": [2.47, 2.51], "In": [2.64]}, "height_over_the_clean_face's_outermost_heavy_atom_ang": -0.6, "binding_energy_eV": {"r²SCAN": 46.21, "HSE06": 46.26, "PBEsol": 46.19}, "shifts": [{"from": "the substrate's own line", "eV": {"r²SCAN": 0.74, "HSE06": 0.74, "PBEsol": 0.63}, "initial-state_part_in_r²SCAN_eV": 0.42, "final-state_part_in_r²SCAN_eV": 0.32}], "in_r²SCAN": {"bader_charge_without_and_with_the_hole_e": [-0.32, -0.42], "correction_for_the_hole's_images_already_included_eV": 1.94}}], "agreement_of_the_functionals": {"shifts_whose_sign_they_agree_on": 3, "shifts_whose_sign_they_disagree_on": 0, "their_mean_span": "0.07 eV, or 4% of the shifts' mean size"}, "clean_face's_top_atoms'_binding_energies_in_r²SCAN_eV": ["As bonded to Ga and 2 In, 0.0 Å deep: 45.30", "In bonded to 3 As, 0.7 Å deep: 449.34", "As bonded to 2 Ga and In, 0.2 Å deep: 45.30"], "structure": {"about": "In Å, with z along the outward normal. The atoms with lines are numbered, and the rest of the species and the slab's nearest atoms follow.", "cell_ang": [[10.16, 0.0, 0.0], [-0.061, 14.347, 0.0], [0.0, 0.0, 21.0]], "atoms": ["Br1 0.00 0.00 0.00", "In2 1.16 1.38 -1.82", "As3 6.98 -1.15 -2.07", "H 7.44 -0.33 -0.90", "Ga 4.54 -0.86 -2.32", "Ga 8.02 0.05 -4.01", "As 0.41 3.90 -1.67", "As 0.30 0.09 -3.96", "In 8.29 -3.45 -2.17", "As 3.79 1.20 -1.45"]}, "run_times": ["the ground state of a slab in VASP, in PBEsol and then r²SCAN, with its answer to a field (62 atoms): 807 s on 16 vCPUs (AMD EPYC).", "the ground state of a slab in VASP, in PBEsol and then r²SCAN and then HSE06 (62 atoms): 892 s on 16 vCPUs (AMD EPYC).", "a core hole of a slab in VASP, in PBEsol and then r²SCAN, 3 runs (62 atoms): 371 to 539 s each on 16 vCPUs (AMD EPYC, Intel Xeon).", "a core hole of a slab in VASP, in PBEsol and then r²SCAN and then HSE06, 3 runs (62 atoms): 930 to 1,133 s each on 16 vCPUs (AMD EPYC, Intel Xeon)."]}